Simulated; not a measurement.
{"material": "amorphous Hf₀.₆P₀.₄O₂.₂ on GaN", "family": "amorphous insulators on GaN and silicon carbide", "design": {"channel": "GaN", "host": "Hf", "guest": "P", "share": 0.4, "nitrogen": 0}, "what": "band alignment of amorphous Hf₀.₆P₀.₄O₂.₂ on GaN(0001)", "method": "The line-up is the mean of 10 stacks in r²SCAN, and the insulator's edges are the median of 6 vibrating cells in dielectric-dependent PBE0. All were quenched with the learned potential PET-MAD. The channel's edges are HSE06's, with spin–orbit coupling. The code is our DFT code, but for the channel's lattice and spin–orbit shift and the permittivity, which are VASP's. The interfaces are abrupt, with no interlayer. A stack has a gap if r²SCAN gives it over 0.3 eV at its one k-point. The others are averaged in, and the barriers are unsound if they are the majority. The optical permittivity is from r²SCAN in VASP.", "check_against_measurements": {"summary": "Barriers for holes were compared with 18 photoemission values from three groups, mostly of simple oxides on GaN. A change of insulator within one group's values was 0.63 eV off, against 1.03 eV for predicting no change, but among the metal oxides alone it was hardly better than predicting no change. Barriers for electrons failed the same check (1.6 eV off, no better than no change), and oxynitrides, the interface's own dipole and the other properties are unchecked.", "properties": {"barrier for holes": {"bar": "missed, with an error in a change of 0.63 eV, where 0.5 was allowed and predicting no change gives 1.03", "least_change_taken_as_resolved": "0.65 eV"}}, "failed": {"barrier for electrons": "an error in a change of 1.63 eV, against a bar of 0.50 and 1.60 for predicting no change"}}, "known_limit": "Against 12 measured cases on GaN and SiC, ten of this method's conduction edges were within about 0.8 eV, as often high as low. MgO's was about 3 eV too low, and that of an oxide of Al and Ti 1.5 eV too high. So a change in the barrier for electrons between insulators was no better than predicting none.", "caveats": ["By our own rule, a cell is partly crystallised if its cations' strongest Bragg peak is over half a perfect crystal's. Glassy ones have 0.15 to 0.4 of it, and some lie between.", "The hybrid's gaps of these glasses can miss those of real films by about 2 eV either way. Silica's is 9.9 eV against a measured 8.9 (Afanas'ev and Stesmans, 2000), and MgO's barriers on GaN are 2.3 eV for holes and 0.1 for electrons, against a measured 1.2 and 2.8 (Supardan and colleagues, 2019)."], "against_photoemission": "This very pair wasn't compared. In the check's HfO₂ on GaN, the barrier for holes is 0.31 eV above the median of 2 series of measurements (whose values span 1.3 eV). This design may miss by another amount.", "percent_of_stacks_with_a_gap": 100.0, "channel_gap_ev": 3.154, "values": {"electron_barrier_ev": 2.877, "hole_barrier_ev": 1.54, "insulator_gap_ev": 7.571, "density_g_cm3": 5.44, "optical_permittivity": 2.967}, "standard_errors_of_sampling": {"electron_barrier_ev": 0.131, "hole_barrier_ev": 0.129, "insulator_gap_ev": 0.106, "density_g_cm3": 0.113, "optical_permittivity": 0.047}, "partly_crystallised_but_counted_with_the_rest": {"stacks": "0 of 10", "cells_of_the_glass": "0 of 6"}, "definitions": "The barrier for holes is the channel's valence edge less the insulator's, and that for electrons is the insulator's conduction edge less the channel's. By our own rule, the glass's valence edge passes over one filled level for every 20 anions, which in oxides usually puts it 0.2 to 0.7 eV under the highest, and with nitrogen can put it further. Its conduction edge passes over up to as many empty levels that are spread over fewer than ten atoms.", "run_times": ["r²SCAN and HSE06 on the channel's crystal in our DFT code (4 atoms): 11 s on 16 vCPUs (Intel Xeon).", "melt, quench and vibrations of the glass with PET-MAD, 6 runs (96 atoms): 1,953 to 2,842 s each on 4 vCPUs (AMD EPYC).", "r²SCAN relaxation of the glass in our DFT code, 6 runs (96 atoms): 174 to 412 s each on 16 vCPUs (AMD EPYC, Intel Xeon).", "levels of the glass in our DFT code, once with HSE06 and twice with dielectric-dependent PBE0, 6 runs (96 atoms): 383 to 641 s each on 16 vCPUs (AMD EPYC, Intel Xeon).", "melt and quench of the insulator on the channel with PET-MAD, 10 runs (289 atoms): 849 to 1,989 s each on 16 vCPUs (AMD EPYC, Intel Xeon).", "r²SCAN relaxation of the stack in our DFT code, 10 runs (379 atoms): 580 to 1,267 s each on 16 vCPUs (Intel Xeon)."]}